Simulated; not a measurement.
{"formula": "Ba2SiSe4", "space_group": "Pnma", "property": "relaxed structure and formation energy", "method": {"name": "r²SCAN+rVV10", "program": "dft"}, "notes": ["DFT took every step of the relaxation. No distortion of lower symmetry was looked for, except any that an order of spins or orbitals brings, so the crystal may be unstable against one.", "The hull is built from a list of measured and predicted phases of these elements, in the same method. Most of those were relaxed by a learned potential and then loosely by DFT, which in a few left the potential's cell as it was.", "A label such as Ba1 counts that element's sites, in the structure's order.", "The formation energy is relative to bcc Ba, diamond Si and trigonal Se.", "The gap in r²SCAN+rVV10 is typically 20 to 30% too narrow, by our tests."], "caution": "Some of these results are doubtful; see the notes after them.", "structure": {"cell": {"a": 9.279, "b": 7.061, "c": 12.619}, "sites": [["Ba", "4c", 0.0208, 0.25, 0.166], ["Ba", "4c", 0.3739, 0.25, 0.9149], ["Si", "4c", 0.2689, 0.25, 0.5756], ["Se", "4c", 0.0103, 0.25, 0.9004], ["Se", "4c", 0.1891, 0.25, 0.4061], ["Se", "8d", 0.1728, 0.5119, 0.6473]], "relaxed_in": "r²SCAN+rVV10", "before_relaxation": {"source": "a calculated one from the Alexandria database", "space_group": "Pnma", "cell": {"a": 9.367, "b": 7.121, "c": 13.132}, "sites": [["Ba", "4c", 0.0164, 0.25, 0.1628], ["Ba", "4c", 0.3784, 0.25, 0.9272], ["Si", "4c", 0.2711, 0.25, 0.5768], ["Se", "4c", 0.0131, 0.25, 0.9056], ["Se", "4c", 0.1858, 0.25, 0.4127], ["Se", "8d", 0.1751, 0.512, 0.6482]]}}, "values": {"formation_energy_eV_per_atom": -1.695, "energy_above_hull_meV_per_atom": 23, "cohesive_energy_eV_per_atom": 4.56, "band_gap_eV": 2.63, "gap_is_direct": false, "least_direct_gap_eV": 2.64, "density_g_per_cm3": 4.97, "volume_Å3_per_atom": 29.53, "magnetic_order": "none", "dimensions_of_bonding": 3, "is_polar": false, "nearest_neighbours_Å": {"Si–Se": 2.24, "Ba–Se": 3.21}, "neighbours": {"Ba1": "9 Se at 3.21 to 3.64 Å", "Ba2": "11 Se (8 at 3.38 to 3.70 and 3 at 4.18 to 4.28 Å) and 1 Si at 3.67 Å", "Si": "4 Se (2 at 2.24 and 2 at 2.26 Å) [SiSe₄ tetrahedron, angles 105 to 117°]", "Se1": "1 Si at 2.26 Å and 5 Ba (4 at 3.35 to 3.64 and 1 at 4.18 Å)", "Se2": "1 Si at 2.26 Å and 5 Ba at 3.21 to 3.70 Å", "Se3": "1 Si at 2.24 Å and 4 Ba (1 at 3.31, 2 at 3.41 and 1 at 3.42 Å)"}, "lowest_mixture_of_other_formulas": [{"formula": "BaSiSe3", "space_group": "C2/m", "share_of_atoms": 0.714, "formation_energy_eV_per_atom": -1.331, "structure_is_from": "Alexandria"}, {"formula": "BaSe", "space_group": "Fm-3m", "share_of_atoms": 0.286, "formation_energy_eV_per_atom": -2.395, "structure_is_from": "the Materials Project"}], "energy_above_that_mixture_meV_per_atom": -60}, "measured": ["Measured on Ba2SiSe4 (monoclinic, P21/m): density 4.9 g/cm³ (calculated from X-ray cell)."], "notes_on_the_results": {"notes": ["Through its 9 Se, Ba1 shares faces with 8 Ba, edges with 2 Ba and 3 Si, and corners with 6 Ba and 3 Si. Through its 11 Se, Ba2 shares faces with 10 Ba and 2 Si, edges with 2 Si, and corners with 10 Ba and 1 Si. Through its 4 Se, Si shares faces with 2 Ba, edges with 5 Ba, and corners with 4 Ba.", "Started from a learned potential's guess instead, DFT ends with 28 of the 28 atoms over 0.15 Å from the places that are given, by up to 0.33 Å for Se. That is 20 meV lower for all 28 atoms together.", "The crystal lies 23 meV per atom above another structure of this formula, one from the Materials Project in space group P2_1/m. That structure has a formation energy of −1.718 eV per atom and 30.1 Å³ per atom, and is listed with 14 atoms in its primitive cell. On its own mesh of k-points, that structure's gap is 2.8 eV in r²SCAN+rVV10. The Materials Project or the COD lists a sample in that space group.", "No moments survive from a start with parallel spins.", "The band gap is indirect, from a point near k = (0.25, 0, 0) to Γ. At their nearest, the two edges' k-points lie 0.17 Å⁻¹ apart. The least direct gap lies at Γ. Here k is in the reciprocal axes of the conventional cell."], "on_the_method": {"known_error": "On compounds with a large volume per atom in our tests, it missed measured formation enthalpies by 0.06 eV per atom and volumes by 1.7% on average. Its competing phases and elements may have used any of our builds. Put on one zero, their energies agreed within 0.13 meV per atom in nine of ten, but about one magnetic run in fifty ended in another state."}}, "run_times": {"relaxation_and_ground_state": ["The learned potential PET-MAD, first guess at the structure, which DFT may not use (28 atoms): 10 s on 4 vCPUs (AMD EPYC).", "r²SCAN+rVV10 single point, 4 runs (28 atoms): from 16 s to 17 s (both of those: 12 k-points, spin-polarised) on 16 vCPUs (Intel Xeon), summing to 65 s.", "r²SCAN+rVV10 relaxation, 3 runs (28 atoms, 6 steps): from 13 s to 22 s (both of those: 12 k-points) on 16 vCPUs (Intel Xeon), summing to 54 s.", "r²SCAN+rVV10 single point with band energies, 2 runs (28 atoms, 12 k-points): 32 s (bands at 27 k-points) and 50 s (bands at 45 k-points) on 16 vCPUs (Intel Xeon).", "Together these used 54 vCPU-minutes."]}}